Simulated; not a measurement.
{"formula": "C7H20ClO2PSi2", "space_group": "P-1", "property": "Bader charges", "method": {"name": "r²SCAN+rVV10, with Bader's analysis of the density", "program": "our DFT code", "known_error": "In our tests on over 100 crystals, our DFT code's and VASP's mean charges of an element differed by 0.01 e in the median, and by about 0.3 e at most, in perchlorates, where our DFT code's match a calculation with all the electrons."}, "notes": ["Sites are numbered by element in the order of the structure's list, and are given only where an element's atoms differ by 0.05 e or more.", "A Bader charge is not an oxidation state: in a salt it's usually smaller, and in an alloy it also counts how the atoms share the space.", "Our own script averages the atoms' charges, and gives any maximum of the density on a bond between two like atoms of a non-metal or metalloid to those atoms.", "The remaining notes are on the crystal's structure and ground state.", "In a crystal of molecules, the gap in r²SCAN+rVV10 was typically 35 to 45% narrower than by G₀W₀ in our tests."], "values": {"mean_charges_e": {"H": 0.06, "Si": 2.91, "C": -0.98, "P": 3.4, "O": -1.49, "Cl": -0.65}, "charges_of_unlike_sites_e": {"H1": 0.12, "H2": 0.02, "H3": 0.02, "H4": 0.04, "H5": 0.02, "H6": 0.02, "H7": 0.04, "H8": 0.02, "H9": 0.0, "H10": 0.02, "H11": 0.03, "H12": 0.03, "H13": 0.03, "H14": 0.03, "H15": 0.68, "H16": 0.01, "H17": 0.03, "H18": 0.03, "H19": 0.03, "H20": 0.02, "C1": -0.78, "C2": -0.8, "C3": -2.08, "C4": -0.8, "C5": -0.8, "C6": -0.8, "C7": -0.79}, "mean_basin_volumes_Å3": {"H": 6.8, "Si": 4.5, "C": 14.4, "P": 4.3, "O": 17.1, "Cl": 31.1}}, "structure": {"cell": {"a": 6.546, "b": 8.668, "c": 12.371, "alpha": 76.33, "beta": 75.98, "gamma": 73.67}, "sites": [["H", "2i", -0.0186, 0.0858, 0.3595], ["H", "2i", 0.019, 0.1326, 0.8209], ["H", "2i", 0.0301, 0.7244, 1.0007], ["H", "2i", 0.0685, 0.2237, 0.676], ["H", "2i", 0.1187, 0.0746, 0.0385], ["H", "2i", 0.1337, 0.6705, 0.2261], ["H", "2i", 0.1305, 0.5055, 0.7238], ["H", "2i", 0.1524, 0.8603, 0.8916], ["H", "2i", 0.204, 0.4935, 0.8543], ["H", "2i", 0.2934, 0.44, 0.0371], ["H", "2i", 0.2574, 0.7267, 0.4787], ["H", "2i", 0.2938, 0.6312, 0.7343], ["H", "2i", 0.3864, 0.3887, 0.1664], ["H", "2i", 0.3892, 0.058, 0.8348], ["H", "2i", 0.3765, 0.9547, 0.6003], ["H", "2i", 0.4399, 0.9388, 0.075], ["H", "2i", 0.4637, 0.2462, 0.0743], ["H", "2i", 0.445, 0.6117, 0.3811], ["H", "2i", 0.4132, 0.2459, 0.8559], ["H", "2i", 0.5142, 0.7702, 0.4199], ["Si", "2i", 0.084, 0.2588, 0.1769], ["Si", "2i", 0.2697, 0.8733, 0.2779], ["C", "2i", 0.0001, 0.8232, 0.9284], ["C", "2i", 0.0576, 0.791, 0.2488], ["C", "2i", 0.1404, 0.093, 0.306], ["C", "2i", 0.1569, 0.5772, 0.7784], ["C", "2i", 0.3296, 0.3406, 0.1081], ["C", "2i", 0.3808, 0.7344, 0.4016], ["C", "2i", 0.4974, 0.8786, 0.1536], ["P", "2i", 0.2798, 0.1303, 0.398], ["O", "2i", 0.2367, 0.0407, 0.5168], ["O", "2i", 0.4757, 0.8974, 0.6585], ["Cl", "2i", 0.1873, 0.3741, 0.4082]], "relaxed_in": "r²SCAN+rVV10", "starting_structure": "a measured one from the Crystallography Open Database"}, "ground_state": {"method": "r²SCAN+rVV10", "program": "our DFT code", "energy_above_hull_meV_per_atom": 116, "magnetic_order": "none"}, "notes_on_the_results": {"notes": ["The remaining notes are on the crystal's structure and ground state.", "Its volume ends 6% smaller than in the measured structure from which it began. The calculation leaves out thermal and zero-point expansion."]}, "run_times": {"this_property": ["Our DFT code, r²SCAN+rVV10 single point with Bader charges (66 atoms, 72 k-points): 42 s on 16 vCPUs (AMD EPYC)."]}}